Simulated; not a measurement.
{"material": "amorphous SiO₂/largely crystalline HfO₂ with an oxide layer of 75% Ca and 25% Ti", "family": "dipole layers between amorphous silica and largely crystalline hafnia", "design": {"dopant": "Ti", "codopant": "Ca", "share": 75}, "added_cations_1e14_per_cm2": {"Ca": 5.44, "Ti": 1.81}, "method": "Learned potentials made this structure. NEP89 quenched the two films, and PET-MAD relaxed them, and then, with every mass set to 25 u, melted the middle of the stack at 5000 K, held it at 3200 K for 4.5 ps, cooled it to 1400 K in 9 ps and then to 100 K, and relaxed it. r²SCAN at 500 eV (PAW, Γ point, dipole correction) then relaxed it for up to 12 steps, towards 0.12 eV/Å. Atoms tagged 0 stayed where the potentials put them, and those tagged 2 moved as one body. The undoped stacks' and crystalline oxides' values were calculated beforehand in the DFT code, with the same PAW files. A threshold shift is the vacuum step of a blank, which is the same stack with a layer of HfO₂, less this stack's.", "check_against_measurements": "This method missed its check: for six elements, differences between mean shifts were 0.32 V off, where 0.25 was allowed and predicting no change gives 0.44. That supports a large change's direction, and not its size. The other quantities are unchecked. No measured shift was compared for Ca. Measured with Ti alone, in other stacks: about +0.25 V for 1 nm of its oxide (Maeng et al., Applied Physics Letters 96, 082905, 2010).", "limits": "There is no silicon channel, gate metal or fixed charge, and the layer was put at the interface by hand. The potentials have no explicit long-range electrostatics. PET-MAD's energies favour large dipoles more than r²SCAN's do, so it probably exaggerates differences between layers. The slab's free faces can set its gap. The melt's height is fixed by an assumed volume for each oxide, which the added thickness mostly repeats.", "note": "This is one small glass. Its step scatters from glass to glass by 0.6 to 1.2 V, depending on the layer, so only the mean of many is a prediction. A state's shares are as the DFT code divides it among the atoms, and another division would give other shares.", "zero_of_the_shifts": "The blank only adds HfO₂ to HfO₂, which should shift nothing, yet its vacuum step lies 0.26 ± 0.05 V from that of the stack with no layer, for an unknown cause. So the zero of these shifts is unsure by about that much, and those from the blank were mostly more negative than the measured ones.", "threshold_shift_of_all_cells_V": {"mean": -0.563, "standard_error": 0.072, "cells": 128, "mean_from_the_stack_with_no_layer": -0.298}, "r2SCAN": {"vacuum_step_hafnia_less_silica_eV": -2.005, "slab_gap_eV": 2.104, "highest_filled_state_shares": {"Si": 0.03, "O": 0.94, "Hf": 0.0, "Ca": 0.02, "Ti": 0.0}, "lowest_empty_state_shares": {"Si": 0.01, "O": 0.22, "Hf": 0.04, "Ca": 0.01, "Ti": 0.72}, "threshold_shift_V": 0.4, "largest_force_left_eV_per_angstrom": 0.242, "dopants": {"Ca": {"effective_coordination_number": 4.1, "oxygen_bond_angstrom": 2.303, "share_of_its_oxygens_on_Si": 0.68, "share_of_its_oxygens_on_Hf": 0.32}, "Ti": {"effective_coordination_number": 4.39, "oxygen_bond_angstrom": 1.869, "share_of_its_oxygens_on_Si": 0.6, "share_of_its_oxygens_on_Hf": 0.4}}, "Si_O_Si_bridges": 40, "oxygens_on_one_Si": 16, "O_O_bonds": 0}, "structure_from_the_learned_potentials": {"cell_angstrom": [10.5, 10.5, 29.0], "elements": "Si Si O O Si O O Si O Si Si Si O O O O Si Si O O O O Si O O O O O Si O Si O O O O O Si O Si O Si O O O O O O O O O Si O Si Si Si Si O Si O O O O O Si Si O O O O O O Si O Hf O Hf O O O O O O O O O Hf O Hf Hf O O O O O O Hf Hf O Hf Hf O O O O O O Hf Hf O Hf Hf Hf O O Hf O Hf O O Hf O Hf O O Hf Hf O Hf O O O O O O Hf O O O O Hf O Hf O O Ca O O Ca O Ca O Ca O O O O Ti Ca Ca O Ti O", "tags": "011000010001101000101101010110100101011010111000000101110001111011010101222121111121211212211212111121122221112122212222222212112221112211221111111111111111111111", "positions_angstrom": [[4.136, 7.156, 6.5], [6.543, 3.612, 12.436], [7.166, 3.952, 13.861], [8.192, 3.64, 8.818], [0.783, 10.255, 6.152], [3.46, 0.611, 9.184], [5.888, 6.121, 8.718], [4.026, 9.536, 12.792], [10.328, 5.417, 8.097], [1.398, 2.364, 6.645], [1.23, 7.497, 6.071], [6.376, 7.684, 12.628], [9.709, 1.375, 17.681], [1.045, 3.868, 6.221], [2.935, 4.704, 11.641], [9.166, 0.664, 9.017], [3.33, 0.616, 7.576], [4.938, 7.411, 9.115], [5.268, 6.617, 13.102], [4.761, 0.127, 7.037], [2.318, 3.815, 16.209], [9.612, 7.482, 12.101], [5.347, 4.935, 7.696], [4.094, 0.509, 13.465], [4.253, 4.158, 8.605], [7.525, 7.819, 13.777], [7.31, 9.97, 7.253], [9.353, 7.43, 9.47], [9.776, 2.121, 16.181], [4.71, 5.647, 6.38], [8.656, 3.698, 10.353], [0.608, 2.029, 8.026], [0.932, 1.259, 5.516], [1.062, 0.649, 10.262], [3.703, 7.352, 8.058], [1.171, 6.259, 10.06], [5.804, 9.42, 7.321], [3.448, 8.69, 14.072], [9.212, 7.565, 13.747], [8.168, 1.87, 6.871], [10.467, 1.52, 9.446], [9.794, 10.191, 6.748], [5.808, 4.659, 11.454], [5.3, 2.579, 12.884], [3.061, 9.726, 11.477], [0.265, 6.257, 5.627], [1.03, 7.616, 7.7], [5.348, 8.243, 6.253], [2.071, 10.156, 7.17], [5.714, 8.797, 8.825], [7.937, 3.423, 7.244], [10.103, 2.855, 10.343], [8.584, 0.428, 7.495], [2.659, 0.527, 10.58], [2.668, 7.318, 14.648], [8.71, 6.896, 10.871], [6.418, 3.913, 7.068], [10.377, 4.962, 6.534], [2.784, 7.264, 5.643], [4.33, 7.159, 10.575], [8.526, 1.615, 15.346], [2.061, 6.623, 13.409], [6.056, 0.197, 16.277], [0.256, 6.779, 8.865], [3.781, 2.004, 12.883], [8.932, 5.234, 10.885], [2.973, 2.084, 6.947], [7.184, 7.335, 11.217], [0.846, 8.879, 5.3], [9.735, 8.774, 14.607], [8.918, 4.305, 6.29], [2.274, 2.341, 15.436], [3.686, 0.408, 23.635], [10.306, 7.406, 22.172], [6.172, 2.157, 21.872], [8.815, 5.687, 19.49], [6.17, 5.656, 21.879], [4.826, 0.319, 20.022], [7.59, 0.374, 19.629], [7.217, 2.267, 17.918], [7.582, 3.928, 19.778], [4.866, 9.055, 18.078], [0.921, 9.154, 21.88], [5.335, 4.037, 16.353], [0.919, 5.657, 21.885], [1.086, 7.581, 17.816], [9.864, 3.689, 16.618], [2.393, 2.157, 23.264], [8.767, 9.06, 19.54], [8.935, 3.905, 23.64], [8.896, 2.162, 21.676], [7.343, 5.697, 17.886], [10.068, 0.395, 20.033], [3.648, 2.164, 21.68], [10.011, 7.412, 20.061], [10.306, 3.906, 22.169], [3.276, 2.231, 19.61], [4.81, 7.409, 20.054], [0.923, 4.166, 18.021], [8.638, 2.142, 19.454], [6.171, 9.155, 21.876], [1.812, 7.777, 15.949], [2.274, 4.076, 19.685], [3.647, 9.154, 21.683], [3.684, 3.906, 23.638], [8.893, 5.655, 21.684], [2.392, 5.655, 23.268], [3.484, 9.224, 19.587], [9.568, 6.069, 14.204], [0.874, 0.349, 18.479], [2.392, 9.155, 23.267], [6.052, 0.458, 18.259], [8.935, 0.409, 23.63], [8.933, 7.406, 23.642], [7.641, 9.155, 23.264], [2.262, 7.491, 19.536], [10.309, 0.407, 22.163], [6.494, 3.905, 23.69], [3.644, 5.655, 21.682], [7.643, 2.157, 23.26], [3.683, 7.405, 23.637], [5.059, 0.407, 22.166], [6.496, 0.408, 23.69], [1.244, 3.905, 23.696], [3.388, 5.767, 19.614], [7.641, 5.655, 23.267], [3.291, 1.316, 16.032], [6.048, 3.895, 18.407], [1.246, 0.407, 23.69], [1.243, 7.408, 23.7], [6.493, 7.407, 23.692], [2.296, 0.421, 19.948], [4.747, 2.16, 18.27], [2.237, 9.452, 17.893], [5.055, 3.906, 22.164], [8.895, 9.152, 21.682], [1.656, 2.195, 18.238], [2.307, 5.712, 17.736], [0.921, 2.158, 21.876], [5.056, 7.404, 22.166], [0.728, 1.775, 15.486], [6.181, 7.406, 18.476], [7.526, 7.348, 19.905], [4.792, 4.01, 20.033], [8.251, 9.82, 15.821], [7.438, 8.925, 17.907], [10.254, 5.947, 17.983], [8.26, 5.001, 15.519], [4.766, 5.76, 18.073], [0.722, 5.575, 12.234], [3.099, 1.856, 11.415], [6.232, 2.176, 15.23], [3.864, 6.392, 15.361], [7.682, 2.965, 11.416], [10.175, 9.103, 18.001], [2.741, 2.721, 13.889], [3.811, 5.037, 16.479], [2.382, 4.338, 9.51], [3.845, 9.795, 16.096], [5.54, 9.086, 12.44], [4.362, 5.725, 11.73], [10.079, 3.85, 19.68]]}, "structure_after_r2SCAN": {"cell_angstrom": [10.5, 10.5, 29.0], "elements": "Si Si O O Si O O Si O Si Si Si O O O O Si Si O O O O Si O O O O O Si O Si O O O O O Si O Si O Si O O O O O O O O O Si O Si Si Si Si O Si O O O O O Si Si O O O O O O Si O Hf O Hf O O O O O O O O O Hf O Hf Hf O O O O O O Hf Hf O Hf Hf O O O O O O Hf Hf O Hf Hf Hf O O Hf O Hf O O Hf O Hf O O Hf Hf O Hf O O O O O O Hf O O O O Hf O Hf O O Ca O O Ca O Ca O Ca O O O O Ti Ca Ca O Ti O", "tags": "011000010001101000101101010110100101011010111000000101110001111011010101222121111121211212211212111121122221112122212222222212112221112211221111111111111111111111", "positions_angstrom": [[4.136, 7.156, 6.5], [6.629, 3.821, 12.356], [7.354, 4.159, 13.739], [8.192, 3.64, 8.818], [0.783, 10.255, 6.152], [3.46, 0.611, 9.184], [5.888, 6.121, 8.718], [4.183, 9.709, 12.721], [10.328, 5.417, 8.097], [1.398, 2.364, 6.645], [1.23, 7.497, 6.071], [6.527, 7.857, 12.574], [10.517, 1.803, 17.692], [1.045, 3.868, 6.221], [2.913, 4.82, 11.617], [9.166, 0.664, 9.017], [3.33, 0.616, 7.576], [4.938, 7.411, 9.115], [5.443, 6.848, 13.142], [4.761, 0.127, 7.037], [3.188, 4.219, 16.161], [9.732, 7.625, 11.988], [5.347, 4.935, 7.696], [4.234, 0.681, 13.379], [4.253, 4.158, 8.605], [7.711, 8.023, 13.681], [7.31, 9.97, 7.253], [9.368, 7.489, 9.389], [10.643, 2.565, 16.218], [4.71, 5.647, 6.38], [8.736, 3.794, 10.308], [0.608, 2.029, 8.026], [0.932, 1.259, 5.516], [1.083, 0.721, 10.299], [3.703, 7.352, 8.058], [1.176, 6.319, 10.074], [5.804, 9.42, 7.321], [3.679, 8.956, 14.087], [9.368, 7.816, 13.628], [8.168, 1.87, 6.871], [10.465, 1.54, 9.445], [9.794, 10.191, 6.748], [5.717, 4.866, 11.558], [5.53, 2.653, 12.797], [3.11, 9.824, 11.495], [0.265, 6.257, 5.627], [1.03, 7.616, 7.7], [5.348, 8.243, 6.253], [2.071, 10.156, 7.17], [5.714, 8.797, 8.825], [7.937, 3.423, 7.244], [10.131, 2.896, 10.317], [8.584, 0.428, 7.495], [2.685, 0.613, 10.584], [3.167, 7.515, 14.692], [8.788, 6.981, 10.814], [6.418, 3.913, 7.068], [10.377, 4.962, 6.534], [2.784, 7.264, 5.643], [4.339, 7.223, 10.602], [9.4, 2.24, 15.295], [2.8, 6.595, 13.454], [6.87, 0.618, 16.214], [0.256, 6.779, 8.865], [3.987, 2.171, 12.77], [9.004, 5.326, 10.841], [2.973, 2.084, 6.947], [7.278, 7.438, 11.166], [0.846, 8.879, 5.3], [9.976, 9.085, 14.34], [8.918, 4.305, 6.29], [3.073, 2.731, 15.43], [4.609, 0.842, 23.575], [11.228, 7.84, 22.112], [7.095, 2.591, 21.812], [9.653, 6.102, 19.458], [7.092, 6.09, 21.819], [5.72, 0.738, 19.943], [8.468, 0.81, 19.636], [8.074, 2.683, 17.93], [8.465, 4.363, 19.756], [5.71, 9.46, 17.975], [1.843, 9.588, 21.819], [6.204, 4.538, 16.324], [1.841, 6.091, 21.825], [1.823, 7.958, 17.886], [10.811, 4.125, 16.59], [3.316, 2.591, 23.204], [9.647, 9.529, 19.49], [9.857, 4.339, 23.58], [9.818, 2.596, 21.616], [8.178, 6.105, 17.882], [10.989, 0.816, 19.973], [4.571, 2.598, 21.62], [10.943, 7.885, 19.968], [11.228, 4.34, 22.108], [4.168, 2.638, 19.555], [5.724, 7.85, 19.995], [1.793, 4.573, 18.035], [9.517, 2.569, 19.45], [7.093, 9.589, 21.816], [2.133, 7.833, 15.895], [3.178, 4.479, 19.677], [4.569, 9.588, 21.623], [4.606, 4.34, 23.578], [9.815, 6.089, 21.623], [3.314, 6.089, 23.208], [4.361, 9.624, 19.498], [9.863, 6.362, 14.144], [1.76, 0.764, 18.375], [3.314, 9.589, 23.207], [6.947, 0.867, 18.221], [9.857, 0.843, 23.57], [9.856, 7.84, 23.582], [8.564, 9.589, 23.204], [3.156, 7.918, 19.519], [11.232, 0.841, 22.103], [7.416, 4.339, 23.629], [4.566, 6.089, 21.622], [8.565, 2.591, 23.2], [4.606, 7.839, 23.576], [5.981, 0.841, 22.105], [7.418, 0.842, 23.629], [2.166, 4.339, 23.635], [4.269, 6.191, 19.584], [8.563, 6.089, 23.206], [4.322, 1.845, 15.822], [6.932, 4.326, 18.373], [2.168, 0.841, 23.63], [2.166, 7.842, 23.639], [7.415, 7.841, 23.632], [3.187, 0.805, 19.834], [5.598, 2.589, 18.182], [3.088, 9.816, 17.744], [5.978, 4.34, 22.104], [9.818, 9.586, 21.621], [2.561, 2.61, 18.193], [3.154, 6.109, 17.754], [1.844, 2.592, 21.816], [5.978, 7.838, 22.106], [1.626, 1.992, 15.726], [7.066, 7.846, 18.415], [8.435, 7.802, 19.833], [5.692, 4.432, 19.979], [9.067, 10.408, 15.766], [8.27, 9.444, 17.888], [11.096, 6.302, 18.028], [8.783, 4.918, 15.316], [5.62, 6.209, 18.042], [0.996, 5.94, 12.322], [3.189, 1.962, 11.369], [6.447, 2.535, 15.154], [4.511, 6.955, 15.515], [7.695, 3.127, 11.333], [11.005, 9.558, 17.923], [3.1, 3.027, 13.816], [4.629, 5.493, 16.494], [2.41, 4.39, 9.538], [4.7, 10.173, 15.952], [5.692, 9.27, 12.34], [4.26, 5.941, 11.928], [10.974, 4.24, 19.694]]}, "run_times": ["melt and quench of 2 cells with the learned potential PET-MAD, 64 runs (162 atoms): 3,599 to 6,695 s each on 4 vCPUs (AMD EPYC, Intel Xeon).", "r²SCAN relaxation, 128 runs (162 atoms): 122 to 796 s each on 16 vCPUs (AMD EPYC, Intel Xeon).", "HSE06 single point, 4 runs (162 atoms): 448 to 781 s each on 16 vCPUs (AMD EPYC, Intel Xeon)."]}